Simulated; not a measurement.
{"formula": "CdSc2Se4", "space_group": "Fd-3m", "property": "spin–orbit splittings at the band edges", "method": {"name": "r²SCAN with spin–orbit coupling", "program": "dft", "known_error": "In our tests on 11 semiconductors with no atom heavier than tellurium, r²SCAN's split-off energies were typically 5% under the measured ones (in Carrier and Wei, arXiv:cond-mat/0403409), while its gaps are usually too narrow, and its spin splittings have had only one test against measurement (Sakano et al., arXiv:1205.3005)."}, "notes": ["The bands, and so the gap, were made self-consistent with spin–orbit coupling, with no atom moved.", "The crystal has an inversion, which with time reversal keeps every level twofold, so no band's spins are split."], "caution": "The crystal's structure or ground state is in some doubt; see the notes after the results.", "values": {"r²SCAN_gap_without_the_coupling_eV": 0.88, "r²SCAN_gap_with_the_coupling_eV": 0.74, "valence_top_at": "Γ", "conduction_bottom_at": "Γ", "valence_split_off_energy_eV": 0.42, "valence_spin_splitting_meV": 0, "valence_spin_splitting_coefficient_α_eV_Å": 0, "conduction_spin_splitting_meV": 0, "conduction_spin_splitting_coefficient_α_eV_Å": 0}, "structure": {"origin_choice": 2, "cell": {"a": 11.229}, "sites": [["Cd", "8a", 0.125, 0.125, 0.125], ["Sc", "16d", 0.5, 0.5, 0.5], ["Se", "32e", 0.2596, 0.2596, 0.2596]], "relaxed_in": "r²SCAN+rVV10", "starting_structure": "a calculated one from the Materials Project"}, "ground_state": {"method": "r²SCAN+rVV10", "program": "dft", "energy_above_hull_meV_per_atom": 0, "magnetic_order": "none"}, "notes_on_the_results": {"notes": ["Without the coupling, the valence edge at Γ is a threefold level. With it, the edge there is fourfold, counting spins, and a twofold level lies 418 meV lower, which is the split-off energy.", "Without the coupling, the conduction edge isn't a threefold level that lies clear of the other bands, so it gets no split-off energy.", "The remaining notes are on the crystal's structure and ground state.", "At its size, the gap in r²SCAN+rVV10 is typically 20 to 40% too narrow, by our tests, and can be under half the real one."]}, "run_times": {"this_property": ["r²SCAN single point, 2 runs (14 atoms): 6 s (3×3×3 k-mesh) and 10 s (5×5×5 k-mesh) on 4 vCPUs (AMD EPYC).", "r²SCAN single point with band energies, 2 runs (14 atoms, 4×4×4 k-mesh): 10 s (bands at 2 k-points) and 20 s (bands at 32 k-points) on 4 vCPUs (AMD EPYC).", "r²SCAN+SOC single point with band energies (14 atoms, 4×4×4 k-mesh, with a search for the band edges over many further k-points): 21 s on 16 vCPUs (AMD EPYC).", "Together these used 8.7 vCPU-minutes."]}}